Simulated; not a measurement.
{"formula": "Ce2Te7O17Cl2", "space_group": "P2/c", "property": "band gap", "method": {"name": "HSE06, without phonons or spin–orbit coupling, but for the values that name the coupling", "program": "dft", "known_error": "In our three tests on gaps that end in an empty f level, HSE06 without spin–orbit coupling lay 0 to 1.1 eV above the measured optical gap."}, "notes": ["The change that spin–orbit coupling makes to the gap is from HSE06 made self-consistent with it.", "HSE06's band edges weren't searched for again with the coupling, so its gap with that may really be narrower.", "Coordinates of k are in the reciprocal axes of the conventional cell."], "caution": "The crystal's structure or ground state is in some doubt; see the notes after the results.", "structure": {"cell": {"a": 9.751, "b": 5.371, "c": 20.331, "beta": 111.67}, "sites": [["Ce", "4g", 0.0058, 0.1373, 0.4091], ["Te", "2e", 0, 0.4458, 0.25], ["Te", "4g", 0.2702, 0.322, 0.5815], ["Te", "4g", 0.2918, 0.3964, 0.9114], ["Te", "4g", 0.3277, 0.0097, 0.757], ["Cl", "4g", 0.471, 0.1731, 0.0822], ["O", "2f", 0.5, 0.8121, 0.25], ["O", "4g", 0.0986, 0.2116, 0.2148], ["O", "4g", 0.1188, 0.095, 0.5331], ["O", "4g", 0.1427, 0.4314, 0.0894], ["O", "4g", 0.1431, 0.165, 0.9013], ["O", "4g", 0.1607, 0.3645, 0.3499], ["O", "4g", 0.2133, 0.1222, 0.6641], ["O", "4g", 0.229, 0.4048, 0.4788], ["O", "4g", 0.2782, 0.272, 0.8034]], "relaxed_in": "r²SCAN", "starting_structure": "a measured one from the Crystallography Open Database"}, "values": {"band_gap_eV": 2.76, "gap_type": "direct", "valence_top_at": "zone-boundary point k = (0, 0.5, 0)", "conduction_bottom_at": "zone-boundary point k = (0, 0.5, 0)", "least_direct_gap_eV": 2.76, "band_gap_with_spin_orbit_eV": 2.62, "least_direct_gap_with_spin_orbit_eV": 2.62}, "ground_state": {"method": "r²SCAN", "program": "dft", "energy_above_hull_meV_per_atom": 0, "band_gap_eV": 1.54, "band_gap_with_spin_orbit_eV": 1.41, "magnetic_order": "none"}, "notes_on_the_results": {"notes": ["The conduction bands are as low at the zone-boundary point k = (0.5, 0.5, 0), to within 0.01 eV.", "The remaining notes are on the crystal's structure and ground state.", "The ground state's band edges weren't searched for again with spin–orbit coupling, so its gap with that may be too wide."]}, "run_times": {"this_property": ["HSE06 single point with band energies, 2 runs (56 atoms): 6.9 min (6 k-points, bands at 2 k-points) and 8.3 min (8 k-points, bands at 4 k-points) on 32 vCPUs (Intel Xeon).", "HSE06+SOC single point with band energies (56 atoms, 6 k-points, bands at 2 k-points): 3.1 h on 16 vCPUs (Intel Xeon).", "Together these used 58 vCPU-hours."]}}